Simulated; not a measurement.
{"material": "amorphous SiO₂/largely crystalline HfO₂ with an oxide layer of 75% Sr and 25% Ge", "family": "dipole layers between amorphous silica and largely crystalline hafnia", "design": {"dopant": "Ge", "codopant": "Sr", "share": 75}, "added_cations_1e14_per_cm2": {"Ge": 1.81, "Sr": 5.44}, "method": "Learned potentials made this structure. NEP89 quenched the two films, and PET-MAD relaxed them, and then, with every mass set to 25 u, melted the middle of the stack at 5000 K, held it at 3200 K for 4.5 ps, cooled it to 1400 K in 9 ps and then to 100 K, and relaxed it. r²SCAN at 500 eV (PAW, Γ point, dipole correction) then relaxed it for up to 12 steps, towards 0.12 eV/Å. Atoms tagged 0 stayed where the potentials put them, and those tagged 2 moved as one body. The undoped stacks' and crystalline oxides' values were calculated beforehand in the DFT code, with the same PAW files. A threshold shift is the vacuum step of a blank, which is the same stack with a layer of HfO₂, less this stack's.", "check_against_measurements": "This method missed its check: for six elements, differences between mean shifts were 0.32 V off, where 0.25 was allowed and predicting no change gives 0.44. That supports a large change's direction, and not its size. The other quantities are unchecked. No measured shift was compared for Ge. Measured with Sr alone, in other stacks: the most negative of five caps of unknown dose (Kirsch et al., Applied Physics Letters, 2008), whose shifts were 0.25 to 0.6 V in size (Sivasubramani et al., VLSI Symposium 2007).", "limits": "There is no silicon channel, gate metal or fixed charge, and the layer was put at the interface by hand. The potentials have no explicit long-range electrostatics. PET-MAD's energies favour large dipoles more than r²SCAN's do, so it probably exaggerates differences between layers. The slab's free faces can set its gap. The melt's height is fixed by an assumed volume for each oxide, which the added thickness mostly repeats.", "note": "This is one small glass. Its step scatters from glass to glass by 0.6 to 1.2 V, depending on the layer, so only the mean of many is a prediction. A state's shares are as the DFT code divides it among the atoms, and another division would give other shares.", "zero_of_the_shifts": "The blank only adds HfO₂ to HfO₂, which should shift nothing, yet its vacuum step lies 0.26 ± 0.05 V from that of the stack with no layer, for an unknown cause. So the zero of these shifts is unsure by about that much, and those from the blank were mostly more negative than the measured ones.", "threshold_shift_of_all_cells_V": {"mean": -0.923, "standard_error": 0.083, "cells": 128, "mean_from_the_stack_with_no_layer": -0.659}, "r2SCAN": {"vacuum_step_hafnia_less_silica_eV": 0.851, "slab_gap_eV": 3.166, "highest_filled_state_shares": {"Si": 0.0, "O": 0.94, "Hf": 0.04, "Sr": 0.02, "Ge": 0.0}, "lowest_empty_state_shares": {"Si": 0.23, "O": 0.69, "Hf": 0.0, "Sr": 0.06, "Ge": 0.01}, "threshold_shift_V": -2.377, "largest_force_left_eV_per_angstrom": 0.213, "dopants": {"Ge": {"effective_coordination_number": 3.89, "oxygen_bond_angstrom": 1.768, "share_of_its_oxygens_on_Si": 0.29, "share_of_its_oxygens_on_Hf": 0.43}, "Sr": {"effective_coordination_number": 4.53, "oxygen_bond_angstrom": 2.497, "share_of_its_oxygens_on_Si": 0.59, "share_of_its_oxygens_on_Hf": 0.45}}, "Si_O_Si_bridges": 42, "oxygens_on_one_Si": 12, "O_O_bonds": 0}, "structure_from_the_learned_potentials": {"cell_angstrom": [10.5, 10.5, 29.0], "elements": "Si Si O O Si O Si O Si Si O O O O O O Si O O Si O O Si O O O O O Si O O O O Si O O Si Si O O Si O Si Si O O Si Si O O O O O O Si O O O O O O O Si O O Si O Si Si O O Si O O O Hf Hf O Hf Hf O Hf Hf O O O O O O Hf O O O O O O O O O Hf Hf O O O Hf Hf O O O Hf O O O O Hf O Hf O O Hf Hf O Hf Hf Hf Hf O O O O O Hf O Hf O O O O O Hf O O O Hf Sr O O Sr Ge O Ge Sr Sr O O Sr Sr O O O O O", "tags": "101011110001111000100001101100000001100111100011101010011100011000010001112212221112122122111221222121121112122221211122121121211122221121211122111111111111111111", "positions_angstrom": [[4.277, 3.745, 11.762], [3.743, 7.962, 6.099], [2.497, 6.934, 13.938], [6.683, 7.696, 7.994], [3.327, 5.505, 13.983], [1.189, 7.745, 9.505], [5.987, 6.566, 14.926], [2.721, 5.63, 9.17], [7.82, 4.75, 7.152], [2.595, 2.684, 7.429], [5.491, 1.182, 6.265], [0.072, 10.47, 12.799], [10.036, 4.69, 15.31], [6.485, 6.354, 13.279], [6.731, 9.692, 9.767], [7.615, 5.301, 8.671], [2.109, 6.927, 8.409], [10.08, 1.79, 8.265], [6.352, 6.614, 10.496], [6.416, 6.373, 8.879], [4.412, 10.348, 8.228], [3.906, 3.559, 7.748], [4.159, 0.345, 6.691], [7.534, 8.469, 12.007], [7.004, 5.8, 15.956], [9.396, 4.462, 6.989], [6.574, 2.106, 16.439], [4.837, 0.629, 10.8], [6.806, 7.455, 6.382], [1.114, 6.364, 7.277], [6.284, 1.548, 8.762], [2.072, 2.208, 8.865], [2.573, 7.153, 5.247], [4.028, 4.717, 8.869], [5.128, 5.672, 8.216], [0.156, 1.731, 10.773], [10.5, 8.84, 9.2], [6.64, 1.864, 7.196], [7.368, 5.939, 6.127], [3.32, 2.439, 11.97], [9.754, 1.136, 12.081], [2.312, 4.31, 14.372], [7.931, 9.55, 10.86], [9.496, 8.738, 6.454], [3.752, 9.564, 5.799], [1.523, 3.654, 6.755], [9.069, 0.188, 16.913], [0.729, 1.365, 9.325], [4.596, 4.093, 10.219], [0.493, 5.216, 5.059], [8.61, 6.016, 11.783], [6.892, 3.44, 6.919], [9.182, 2.453, 12.797], [9.544, 8.254, 8.015], [1.056, 6.641, 5.685], [9.405, 8.893, 10.396], [8.338, 0.525, 11.359], [0.823, 10.234, 9.106], [3.296, 7.754, 7.664], [2.926, 1.389, 6.538], [8.011, 1.134, 6.799], [9.417, 0.994, 15.598], [4.637, 1.432, 12.222], [10.473, 7.84, 5.502], [5.292, 7.533, 5.767], [9.605, 1.288, 6.771], [10.063, 10.273, 6.389], [5.525, 0.251, 9.402], [0.107, 3.94, 6.051], [7.954, 8.522, 5.912], [10.096, 2.412, 5.662], [7.234, 6.832, 11.93], [3.197, 2.317, 19.961], [8.411, 9.353, 19.886], [1.881, 4.039, 22.124], [8.6, 0.538, 23.506], [6.819, 2.404, 18.337], [4.599, 7.544, 21.93], [3.354, 0.54, 23.515], [6.015, 2.29, 22.405], [8.107, 7.389, 18.315], [1.719, 9.222, 18.459], [1.786, 2.498, 18.444], [9.851, 4.042, 21.92], [0.501, 2.13, 20.053], [9.85, 0.541, 21.924], [4.65, 2.294, 23.882], [5.714, 9.242, 20.306], [4.6, 0.544, 21.928], [0.767, 5.79, 22.406], [0.38, 4.155, 18.354], [5.623, 7.508, 18.322], [8.384, 1.029, 18.142], [9.848, 7.542, 21.92], [1.88, 7.542, 22.125], [2.156, 8.98, 16.267], [9.898, 2.293, 23.88], [7.458, 9.291, 23.929], [7.457, 5.786, 23.934], [6.881, 9.103, 18.567], [6.014, 9.29, 22.407], [3.827, 5.102, 12.47], [2.618, 0.595, 18.194], [2.207, 2.291, 23.941], [9.538, 7.522, 19.815], [9.549, 0.598, 19.837], [2.9, 4.165, 18.276], [2.208, 9.291, 23.94], [2.848, 7.508, 18.366], [3.352, 7.54, 23.517], [7.129, 0.54, 22.114], [4.6, 4.048, 21.93], [1.88, 0.54, 22.127], [3.182, 5.796, 20.164], [0.767, 2.29, 22.409], [5.677, 2.253, 20.178], [6.881, 5.723, 18.562], [5.729, 5.794, 20.274], [9.899, 9.287, 23.88], [8.603, 7.537, 23.506], [9.456, 4.011, 19.789], [7.456, 2.288, 23.929], [4.281, 0.553, 19.759], [4.281, 7.552, 19.845], [0.766, 9.29, 22.408], [1.715, 5.831, 18.691], [7.13, 4.04, 22.115], [0.45, 5.867, 20.308], [5.578, 4.126, 18.297], [7.984, 9.49, 16.744], [7.126, 7.538, 22.122], [3.352, 4.04, 23.516], [9.898, 5.788, 23.877], [8.603, 4.038, 23.505], [1.653, 5.955, 16.437], [0.482, 9.333, 20.213], [4.649, 5.791, 23.892], [5.635, 0.29, 18.243], [2.206, 5.791, 23.936], [4.304, 4.06, 19.83], [0.164, 7.952, 14.768], [8.399, 5.731, 20.057], [4.651, 9.293, 23.886], [6.012, 5.788, 22.413], [9.132, 6.893, 16.226], [10.457, 10.379, 17.812], [4.668, 0.592, 13.52], [10.469, 7.767, 12.472], [1.142, 4.288, 15.705], [8.109, 4.05, 18.162], [1.703, 7.51, 15.461], [8.214, 3.176, 15.127], [7.976, 3.675, 11.138], [8.426, 2.309, 20.153], [4.598, 5.657, 14.933], [1.167, 0.508, 14.993], [5.704, 10.429, 15.572], [1.467, 2.682, 16.355], [5.652, 2.874, 12.195], [0.307, 7.484, 18.25], [5.79, 8.105, 15.189], [3.188, 9.338, 19.971]]}, "structure_after_r2SCAN": {"cell_angstrom": [10.5, 10.5, 29.0], "elements": "Si Si O O Si O Si O Si Si O O O O O O Si O O Si O O Si O O O O O Si O O O O Si O O Si Si O O Si O Si Si O O Si Si O O O O O O Si O O O O O O O Si O O Si O Si Si O O Si O O O Hf Hf O Hf Hf O Hf Hf O O O O O O Hf O O O O O O O O O Hf Hf O O O Hf Hf O O O Hf O O O O Hf O Hf O O Hf Hf O Hf Hf Hf Hf O O O O O Hf O Hf O O O O O Hf O O O Hf Sr O O Sr Ge O Ge Sr Sr O O Sr Sr O O O O O", "tags": "101011110001111000100001101100000001100111100011101010011100011000010001112212221112122122111221222121121112122221211122121121211122221121211122111111111111111111", "positions_angstrom": [[4.187, 3.677, 11.67], [3.743, 7.962, 6.099], [2.35, 6.841, 13.723], [6.683, 7.696, 7.994], [3.215, 5.446, 13.776], [1.182, 7.749, 9.495], [5.922, 6.378, 14.75], [2.719, 5.628, 9.177], [7.82, 4.75, 7.152], [2.595, 2.684, 7.429], [5.491, 1.182, 6.265], [0.187, 10.322, 12.602], [9.942, 4.712, 14.855], [6.514, 6.106, 13.134], [6.739, 9.724, 9.764], [7.615, 5.301, 8.671], [2.109, 6.927, 8.409], [10.08, 1.79, 8.265], [6.339, 6.641, 10.477], [6.416, 6.373, 8.879], [4.412, 10.348, 8.228], [3.906, 3.559, 7.748], [4.159, 0.345, 6.691], [7.424, 8.496, 12.012], [6.812, 5.558, 15.837], [9.396, 4.462, 6.989], [6.451, 1.874, 16.086], [4.767, 0.564, 10.789], [6.806, 7.455, 6.382], [1.114, 6.364, 7.277], [6.284, 1.548, 8.762], [2.072, 2.208, 8.865], [2.573, 7.153, 5.247], [4.028, 4.717, 8.869], [5.128, 5.672, 8.216], [0.167, 1.719, 10.77], [10.479, 8.846, 9.21], [6.64, 1.864, 7.196], [7.368, 5.939, 6.127], [3.138, 2.43, 11.742], [9.825, 1.053, 12.073], [2.265, 4.184, 14.092], [7.913, 9.561, 10.884], [9.496, 8.738, 6.454], [3.752, 9.564, 5.799], [1.523, 3.654, 6.755], [8.99, -0.061, 16.601], [0.727, 1.364, 9.327], [4.645, 4.035, 10.166], [0.493, 5.216, 5.059], [8.677, 6.158, 11.729], [6.892, 3.44, 6.919], [9.354, 2.323, 12.926], [9.544, 8.254, 8.015], [1.056, 6.641, 5.685], [9.359, 8.888, 10.379], [8.349, 0.51, 11.42], [0.809, 10.23, 9.091], [3.296, 7.754, 7.664], [2.926, 1.389, 6.538], [8.011, 1.134, 6.799], [9.447, 0.54, 15.225], [4.353, 1.363, 12.168], [10.473, 7.84, 5.502], [5.292, 7.533, 5.767], [9.605, 1.288, 6.771], [10.063, 10.273, 6.389], [5.517, 0.26, 9.407], [0.107, 3.94, 6.051], [7.954, 8.522, 5.912], [10.096, 2.412, 5.662], [7.244, 6.858, 11.877], [2.926, 2.064, 19.638], [8.168, 9.151, 19.508], [1.607, 3.765, 21.784], [8.326, 0.264, 23.166], [6.591, 2.101, 18.017], [4.325, 7.27, 21.59], [3.08, 0.266, 23.175], [5.741, 2.016, 22.065], [7.873, 7.149, 17.995], [1.522, 8.971, 18.191], [1.54, 2.255, 18.12], [9.577, 3.768, 21.58], [0.242, 1.888, 19.717], [9.576, 0.267, 21.583], [4.376, 2.019, 23.542], [5.469, 8.959, 19.953], [4.326, 0.27, 21.588], [0.493, 5.516, 22.065], [0.13, 3.895, 18.019], [5.37, 7.231, 17.96], [8.44, 1.063, 17.656], [9.574, 7.267, 21.58], [1.606, 7.268, 21.785], [2.144, 8.785, 16.057], [9.624, 2.019, 23.54], [7.184, 9.017, 23.589], [7.183, 5.512, 23.594], [6.622, 8.812, 18.251], [5.74, 9.016, 22.067], [3.777, 5.091, 12.283], [2.406, 0.377, 17.826], [1.933, 2.016, 23.601], [9.316, 7.265, 19.468], [9.309, 0.356, 19.502], [2.67, 3.895, 17.929], [1.934, 9.017, 23.6], [2.604, 7.237, 18.095], [3.078, 7.266, 23.177], [6.855, 0.266, 21.774], [4.326, 3.774, 21.59], [1.606, 0.266, 21.787], [2.926, 5.505, 19.847], [0.493, 2.016, 22.069], [5.408, 1.977, 19.855], [6.662, 5.442, 18.176], [5.468, 5.527, 19.906], [9.625, 9.012, 23.54], [8.329, 7.263, 23.166], [9.2, 3.736, 19.459], [7.182, 2.014, 23.588], [4.043, 0.324, 19.433], [4.054, 7.264, 19.518], [0.492, 9.015, 22.068], [1.478, 5.561, 18.386], [6.856, 3.766, 21.775], [0.18, 5.608, 19.96], [5.377, 3.809, 17.973], [7.804, 9.344, 16.53], [6.852, 7.264, 21.782], [3.078, 3.766, 23.176], [9.624, 5.514, 23.537], [8.329, 3.764, 23.164], [1.582, 5.747, 16.157], [0.236, 9.028, 19.902], [4.375, 5.517, 23.552], [5.486, 0.086, 17.924], [1.932, 5.517, 23.596], [4.071, 3.796, 19.494], [0.072, 7.892, 14.606], [8.152, 5.454, 19.684], [4.377, 9.019, 23.546], [5.738, 5.514, 22.073], [8.809, 6.962, 15.842], [10.282, 10.071, 17.574], [4.106, 0.491, 13.439], [10.622, 7.726, 12.322], [0.998, 4.185, 15.327], [7.903, 3.759, 17.811], [1.562, 7.349, 15.297], [8.547, 2.826, 15.448], [7.939, 3.8, 11.825], [8.121, 2.011, 19.814], [4.457, 5.647, 14.748], [1.294, 0.317, 14.77], [5.57, 10.292, 15.291], [1.148, 2.551, 15.982], [5.436, 2.742, 12.274], [0.081, 7.233, 17.882], [5.976, 7.936, 14.933], [2.969, 9.108, 19.649]]}, "run_times": ["melt and quench of 2 cells with the learned potential PET-MAD, 64 runs (162 atoms): 2,434 to 6,188 s each on 4 vCPUs (AMD EPYC, Intel Xeon).", "r²SCAN relaxation, 128 runs (162 atoms): 106 to 1,242 s each on 16 vCPUs (AMD EPYC, Intel Xeon).", "HSE06 single point, 4 runs (162 atoms): 413 to 866 s each on 16 vCPUs (AMD EPYC, Intel Xeon)."]}